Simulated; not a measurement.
{"formula": "RuGe", "space_group": "P2_13", "property": "core-level shift in X-ray photoemission", "of": {"line": "Ru 3d", "reference": "ruthenium, in space group 194"}, "method": {"name": "r²SCAN without spin–orbit coupling, with a core electron taken out of one atom in a supercell of 32 atoms, and the valence electrons relaxed (ΔSCF). Our own script subtracts the reference crystal's result", "program": "VASP 6.6.1, with our DFT code and pydefect 0.10.1 for a charged supercell's images", "known_error": "In our tests on 31 lines of mostly covalent crystals with a gap and no oxygen or halogen, it missed the measured shifts by 0.3 eV on average, usually too high, and by about 0.9 in diamond, AlN and ZnS, while in ionic oxides most shifts were about 1 eV too high."}, "notes": ["The hole leaves the supercell charged. The screening part includes a correction of +0.07 eV for its periodic images, with the electrons' permittivity of 42.2 that our DFT code gives in r²SCAN.", "Counted from the valence band's top, as the known error's measurements of such crystals are too, a shift tells as much of that top as of the atom's charge. Counted from the Fermi level, as most spectra are, the line would lie higher by up to that top's real distance from the conduction band. The top is r²SCAN's, whose error differs between kinds of state, so a small shift between two crystals with unlike tops may be the functional's.", "A positive shift is a higher binding energy than the reference's. The initial-state part is from the level's depth in the ground state, and the screening part is positive where the hole is screened less well than in the reference. Satellites, vibrations and surfaces are left out.", "The level's depth is from the crystal's own cell, and the screening part from two runs of the supercell with the same settings, with the hole and without. There the hole's atom is a species of its own, and the others may have softer PAW files.", "The reference was calculated at its measured structure.", "The remaining notes are on the crystal's structure and ground state.", "In an intermetallic compound, boride, carbide or silicide of a transition metal, the gap in r²SCAN can be too wide as well as too narrow."], "caution": "The crystal's structure or ground state is in some doubt; see the notes after the results.", "values": {"binding_energy_from_the_valence_band_top_eV": 279.68, "binding_energy_shift_eV": -0.32, "initial_state_part_eV": -0.55, "screening_part_eV": 0.23, "counted_from": "the valence band's top", "reference_counted_from": "the Fermi level"}, "structure": {"cell": {"a": 4.854}, "sites": [["Ru", "4a", 0.3727, 0.3727, 0.3727], ["Ge", "4a", 0.6639, 0.6639, 0.6639]], "relaxed_in": "r²SCAN", "starting_structure": "a calculated one from the Materials Project"}, "ground_state": {"method": "r²SCAN", "program": "our DFT code", "energy_above_hull_meV_per_atom": 7, "magnetic_order": "none"}, "notes_on_the_results": {"notes": ["The remaining notes are on the crystal's structure and ground state.", "Learned potentials relaxed some other structures of this formula and put them higher, and DFT didn't calculate them, so one may still be lower."]}, "run_times": {"this_property": ["Our DFT code, r²SCAN DFPT permittivity and Born charges with their ground state (8 atoms, 250 k-points, 1,024-point k-mesh for the density and further k-points of its own for the field's response): 19 s on 16 vCPUs (AMD EPYC).", "pydefect, image-charge correction: 1 s on 4 vCPUs (AMD EPYC).", "Its runs, timed or not, include those on its reference."]}}